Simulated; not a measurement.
{"material": "amorphous SiO₂/largely crystalline HfO₂ with an oxide layer of 75% Pm and 25% W", "family": "dipole layers between amorphous silica and largely crystalline hafnia", "design": {"dopant": "W", "codopant": "Pm", "share": 75}, "added_cations_1e14_per_cm2": {"Pm": 5.44, "W": 1.81}, "method": "Learned potentials made this structure. NEP89 quenched the two films, and PET-MAD relaxed them, and then, with every mass set to 25 u, melted the middle of the stack at 5000 K, held it at 3200 K for 4.5 ps, cooled it to 1400 K in 9 ps and then to 100 K, and relaxed it. r²SCAN in our DFT code at 500 eV (PAW, Γ point, dipole correction) then relaxed it for up to 12 steps, towards 0.12 eV/Å. Atoms tagged 0 stayed where the potentials put them, and those tagged 2 moved as one body. The undoped stacks' and crystalline oxides' values were calculated beforehand in our DFT code, with the same PAW files. A threshold shift is the vacuum step of a blank, which is the same stack with a layer of HfO₂, less this stack's. The learned potential is poor for open 4f shells, so it melted La in place of Pm, and only the DFT relaxation tells the two apart. There Pm is trivalent, with its 4f electrons held in the core, so their levels are left out of the gap.", "check_against_measurements": "This method missed its check: for six elements, differences between mean shifts were 0.32 V off, where 0.25 was allowed and predicting no change gives 0.44. That supports a large change's direction, and not its size. The other quantities are unchecked. No measured shift was compared for Pm. No measured shift was compared for W.", "limits": "There is no silicon channel, gate metal or fixed charge, and the layer was put at the interface by hand. The potentials have no explicit long-range electrostatics. PET-MAD's energies favour large dipoles more than r²SCAN's do, so it probably exaggerates differences between layers. The slab's free faces can set its gap. The melt's height is fixed by an assumed volume for each oxide, which the added thickness mostly repeats.", "note": "This is one small glass. Its step scatters from glass to glass by 0.6 to 1.2 V, depending on the layer, so only the mean of many is a prediction. A state's shares are as our DFT code divides it among the atoms, and another division would give other shares.", "caution": "Some of these results are doubtful; see the notes after them.", "zero_of_the_shifts": "The blank only adds HfO₂ to HfO₂, which should shift nothing, yet its vacuum step lies 0.26 ± 0.05 V from that of the stack with no layer, for an unknown cause. So the zero of these shifts is unsure by about that much, and those from the blank were mostly more negative than the measured ones.", "threshold_shift_of_all_cells_V": {"mean": -0.418, "standard_error": 0.075, "cells": 128, "mean_from_the_stack_with_no_layer": -0.153}, "r2SCAN": {"vacuum_step_hafnia_less_silica_eV": -1.808, "slab_gap_eV": 3.164, "highest_filled_state_shares": {"Si": 0.01, "O": 0.95, "Hf": 0.02, "Pm": 0.02, "W": 0.0}, "lowest_empty_state_shares": {"Si": 0.03, "O": 0.39, "Hf": 0.0, "Pm": 0.0, "W": 0.58}, "threshold_shift_V": -0.497, "largest_force_left_eV_per_angstrom": 0.51, "dopants": {"Pm": {"effective_coordination_number": 5.32, "oxygen_bond_angstrom": 2.366, "share_of_its_oxygens_on_Si": 0.54, "share_of_its_oxygens_on_Hf": 0.38}, "W": {"effective_coordination_number": 4.39, "oxygen_bond_angstrom": 1.821, "share_of_its_oxygens_on_Si": 0.44, "share_of_its_oxygens_on_Hf": 0.11}}, "Si_O_Si_bridges": 40, "oxygens_on_one_Si": 16, "O_O_bonds": 0}, "structure_from_the_learned_potentials": {"cell_angstrom": [10.5, 10.5, 30.0], "elements": "Si O Si Si Si O O Si O O Si O O O O O Si O Si O O O O Si O Si Si O O O O Si O O O Si Si Si O O O Si Si Si Si O Si O O O O O O Si O O Si O O O O O O O O O Si O O Si O O Hf Hf O O O O Hf O Hf O O O O O O O Hf O O O O Hf Hf O O O Hf Hf O O Hf Hf O O O Hf O O O O O O O Hf Hf O Hf O O O O O O O O Hf O Hf O Hf Hf O O Hf O Hf O Hf O Hf Hf O Pm O O O Pm O W Pm O O O O Pm O O O O Pm O O Pm O W", "tags": "00010100000110000111010101100011010000111011011010101100001101001110101121222121112211121121222212212221221122112221221111221112121121122122111111111111111111111111111", "positions_angstrom": [[4.517, 4.554, 6.345], [3.075, 4.313, 7.039], [4.161, 9.939, 6.362], [7.914, 5.424, 13.424], [8.043, 7.101, 6.428], [4.24, 0.801, 10.413], [4.951, 3.144, 5.689], [3.866, 0.668, 8.843], [1.1, 3.578, 8.705], [8.564, 9.489, 8.794], [5.426, 1.963, 6.706], [9.451, 0.484, 10.875], [8.703, 0.054, 13.308], [9.339, 2.092, 8.434], [1.422, 2.11, 6.598], [8.844, 5.83, 5.832], [1.598, 0.598, 7.179], [7.257, 4.401, 14.53], [3.692, 0.528, 11.944], [8.193, 8.78, 11.456], [9.036, 8.365, 6.49], [4.808, 4.294, 11.422], [6.899, 2.22, 7.271], [7.456, 3.295, 15.793], [2.257, 0.732, 8.657], [5.454, 5.73, 11.313], [9.192, 9.47, 10.33], [7.51, 6.721, 7.926], [4.508, 1.939, 8.06], [8.569, 0.456, 6.537], [0.678, 10.207, 15.772], [0.468, 7.541, 11.687], [5.689, 4.797, 7.452], [10.449, 1.848, 13.01], [2.621, 10.382, 6.143], [6.006, 6.187, 8.224], [9.541, 4.578, 6.547], [8.461, 1.982, 7.052], [4.609, 6.997, 11.886], [5.86, 6.123, 9.805], [0.081, 8.601, 10.493], [9.264, 9.726, 7.327], [1.444, 2.495, 13.051], [9.889, 9.424, 16.338], [1.624, 3.633, 7.152], [3.395, 9.448, 11.929], [9.115, 1.283, 12.27], [5.227, 0.574, 5.891], [6.866, 5.607, 12.219], [0.638, 4.596, 6.288], [1.271, 3.96, 12.339], [5.017, 7.252, 7.504], [0.008, 8.015, 16.989], [3.486, 7.958, 12.532], [9.304, 4.631, 8.181], [4.519, 5.859, 5.354], [5.155, 7.275, 5.877], [0.322, 10.137, 7.371], [3.36, 3.387, 16.932], [3.731, 8.019, 14.132], [6.736, 7.377, 5.493], [8.831, 8.984, 15.22], [4.384, 8.617, 5.456], [4.37, 9.854, 8.002], [0.108, 6.067, 11.112], [7.883, 2.262, 12.204], [10.406, 4.618, 11.777], [8.979, 3.137, 6.03], [1.996, 7.404, 12.178], [10.008, 3.449, 9.066], [2.386, 1.491, 12.196], [9.792, 3.626, 10.64], [3.669, 2.862, 23.125], [1.811, 6.601, 20.544], [8.912, 1.451, 22.64], [3.671, 1.49, 24.6], [1.922, 3.98, 22.823], [3.638, 10.49, 20.712], [0.17, 2.865, 23.121], [9.308, 10.136, 17.696], [5.411, 1.174, 20.37], [1.757, 2.464, 18.92], [5.417, 1.451, 22.639], [3.667, 6.749, 24.571], [0.345, 4.27, 17.412], [0.244, 7.956, 20.919], [7.092, 2.57, 20.951], [1.924, 9.236, 22.811], [5.574, 6.683, 20.51], [3.688, 2.574, 20.798], [7.169, 4.31, 24.644], [0.101, 5.443, 20.775], [3.666, 4.307, 24.646], [0.172, 8.12, 23.092], [5.417, 5.458, 24.209], [8.918, 3.977, 22.829], [7.3, 0.12, 19.955], [3.675, 9.546, 24.63], [8.922, 0.195, 24.217], [0.22, 9.03, 19.078], [5.417, 3.978, 22.834], [0.171, 4.31, 24.638], [7.172, 8.116, 23.096], [3.669, 3.64, 19.008], [0.168, 6.75, 24.563], [5.415, 6.705, 22.617], [7.401, 7.298, 17.235], [8.851, 6.584, 20.527], [5.426, 9.234, 22.814], [1.921, 6.709, 22.613], [8.904, 8.081, 19.18], [8.928, 2.689, 19.078], [7.166, 1.492, 24.601], [0.173, 9.547, 24.63], [0.171, 1.491, 24.591], [8.836, 1.324, 20.538], [3.673, 8.117, 23.093], [7.166, 6.75, 24.572], [7.141, 3.931, 19.209], [1.899, 7.762, 18.888], [1.62, 5.582, 15.224], [5.005, 0.116, 18.664], [8.913, 6.706, 22.614], [7.176, 9.546, 24.635], [7.181, 5.351, 20.676], [3.949, 6.079, 16.338], [1.892, 10.296, 18.83], [1.921, 5.458, 24.202], [3.668, 7.597, 20.868], [7.166, 2.863, 23.127], [0.204, 2.575, 21.013], [7.192, 9.03, 18.392], [8.919, 5.457, 24.204], [2.244, 4.944, 19.542], [7.17, 7.848, 21.03], [5.424, 0.195, 24.218], [1.925, 1.453, 22.638], [0.191, 3.96, 19.374], [8.922, 9.235, 22.812], [1.925, 0.196, 24.216], [5.474, 8.054, 19.015], [1.859, 1.139, 20.444], [3.631, 9.127, 19.074], [4.159, 4.401, 14.206], [0.505, 2.127, 16.44], [10.454, 0.099, 20.388], [5.072, 5.074, 19.339], [6.486, 9.703, 16.642], [5.863, 7.626, 15.597], [8.077, 6.783, 14.28], [8.346, 8.774, 13.375], [4.883, 0.741, 16.46], [5.523, 2.575, 18.838], [3.726, 9.074, 16.963], [7.216, 4.195, 17.144], [4.731, 0.906, 13.101], [2.148, 7.994, 15.8], [1.9, 2.738, 14.61], [6.307, 2.228, 15.474], [6.602, 8.753, 13.623], [9.335, 4.816, 12.982], [5.817, 2.882, 12.884], [8.987, 2.837, 15.77], [10.105, 7.935, 13.018], [9.198, 5.882, 16.696], [8.923, 5.244, 18.932], [3.127, 4.675, 15.575]]}, "structure_after_r2SCAN": {"cell_angstrom": [10.5, 10.5, 30.0], "elements": "Si O Si Si Si O O Si O O Si O O O O O Si O Si O O O O Si O Si Si O O O O Si O O O Si Si Si O O O Si Si Si Si O Si O O O O O O Si O O Si O O O O O O O O O Si O O Si O O Hf Hf O O O O Hf O Hf O O O O O O O Hf O O O O Hf Hf O O O Hf Hf O O Hf Hf O O O Hf O O O O O O O Hf Hf O Hf O O O O O O O O Hf O Hf O Hf Hf O O Hf O Hf O Hf O Hf Hf O Pm O O O Pm O W Pm O O O O Pm O O O O Pm O O Pm O W", "tags": "00010100000110000111010101100011010000111011011010101100001101001110101121222121112211121121222212212221221122112221221111221112121121122122111111111111111111111111111", "positions_angstrom": [[4.517, 4.554, 6.345], [3.075, 4.313, 7.039], [4.161, 9.939, 6.362], [7.605, 5.051, 13.326], [8.043, 7.101, 6.428], [4.153, 0.808, 10.45], [4.951, 3.144, 5.689], [3.866, 0.668, 8.843], [1.1, 3.578, 8.705], [8.564, 9.489, 8.794], [5.426, 1.963, 6.706], [9.371, 0.322, 10.884], [8.118, -0.076, 13.119], [9.339, 2.092, 8.434], [1.422, 2.11, 6.598], [8.844, 5.83, 5.832], [1.598, 0.598, 7.179], [6.911, 3.796, 14.092], [3.387, 0.264, 11.821], [7.995, 8.625, 11.243], [9.036, 8.365, 6.49], [4.764, 4.062, 11.176], [6.899, 2.22, 7.271], [7.049, 2.751, 15.429], [2.257, 0.732, 8.657], [5.278, 5.545, 11.21], [9.129, 9.343, 10.298], [7.51, 6.721, 7.926], [4.508, 1.939, 8.06], [8.569, 0.456, 6.537], [0.517, 9.775, 15.247], [0.267, 7.378, 11.754], [5.689, 4.797, 7.452], [10.072, 1.628, 12.998], [2.621, 10.382, 6.143], [6.006, 6.187, 8.224], [9.541, 4.578, 6.547], [8.461, 1.982, 7.052], [4.206, 6.634, 11.842], [5.737, 6.155, 9.79], [-0.021, 8.429, 10.539], [9.264, 9.726, 7.327], [1.112, 2.14, 12.954], [9.75, 9.059, 15.905], [1.624, 3.633, 7.152], [3.254, 9.18, 11.495], [8.77, 1.133, 12.16], [5.227, 0.574, 5.891], [6.664, 5.545, 12.128], [0.638, 4.596, 6.288], [1.074, 3.638, 12.31], [5.017, 7.252, 7.504], [-0.246, 7.585, 16.451], [3.321, 7.85, 12.422], [9.304, 4.631, 8.181], [4.519, 5.859, 5.354], [5.155, 7.275, 5.877], [0.322, 10.137, 7.371], [3.034, 3.16, 16.551], [3.667, 8.162, 13.964], [6.736, 7.377, 5.493], [8.5, 8.724, 14.95], [4.384, 8.617, 5.456], [4.37, 9.854, 8.002], [0.187, 5.874, 11.188], [7.573, 2.109, 11.883], [10.273, 4.444, 11.807], [8.979, 3.137, 6.03], [1.702, 7.471, 12.543], [10.008, 3.449, 9.066], [1.992, 1.096, 12.06], [9.668, 3.554, 10.605], [3.284, 2.437, 22.658], [1.44, 6.207, 20.086], [8.528, 1.026, 22.173], [3.286, 1.065, 24.132], [1.537, 3.555, 22.356], [3.29, 10.116, 20.248], [-0.214, 2.44, 22.653], [9.249, 9.848, 17.246], [4.988, 0.784, 19.818], [1.319, 2.07, 18.422], [5.033, 1.026, 22.172], [3.282, 6.324, 24.103], [-0.158, 3.834, 16.923], [-0.151, 7.546, 20.482], [6.778, 2.164, 20.51], [1.539, 8.812, 22.344], [5.156, 6.337, 20.039], [3.25, 2.187, 20.34], [6.785, 3.885, 24.177], [-0.273, 5.051, 20.356], [3.281, 3.882, 24.178], [-0.212, 7.695, 22.624], [5.033, 5.033, 23.742], [8.533, 3.552, 22.361], [6.872, -0.255, 19.416], [3.291, 9.121, 24.162], [8.538, -0.23, 23.75], [-0.108, 8.675, 18.691], [5.033, 3.553, 22.366], [-0.213, 3.885, 24.171], [6.788, 7.691, 22.628], [3.299, 3.298, 18.567], [-0.216, 6.325, 24.096], [5.03, 6.28, 22.15], [6.857, 6.738, 17.089], [8.475, 6.181, 20.072], [5.042, 8.809, 22.347], [1.537, 6.284, 22.146], [8.63, 7.631, 18.616], [8.575, 2.245, 18.599], [6.782, 1.067, 24.134], [-0.211, 9.122, 24.162], [-0.213, 1.066, 24.123], [8.445, 0.907, 20.071], [3.289, 7.692, 22.626], [6.782, 6.325, 24.105], [6.858, 3.502, 18.769], [1.529, 7.409, 18.47], [1.247, 5.222, 14.781], [4.359, -0.001, 18.022], [8.529, 6.281, 22.147], [6.791, 9.122, 24.168], [6.752, 4.976, 20.17], [3.636, 5.7, 15.646], [1.482, 9.957, 18.396], [1.536, 5.033, 23.735], [3.268, 7.191, 20.463], [6.782, 2.439, 22.659], [-0.189, 2.185, 20.549], [6.827, 8.534, 18.017], [8.534, 5.033, 23.737], [1.788, 4.55, 19.055], [6.838, 7.479, 20.52], [5.04, -0.229, 23.751], [1.541, 1.028, 22.171], [-0.158, 3.578, 18.927], [8.537, 8.81, 22.345], [1.54, -0.229, 23.748], [5.053, 7.868, 18.691], [1.492, 0.783, 19.983], [3.219, 8.821, 18.545], [3.727, 3.791, 13.721], [-0.004, 1.66, 16.174], [10.081, -0.306, 20.011], [4.496, 4.852, 18.884], [6.107, 9.147, 16.257], [5.538, 7.093, 15.318], [7.633, 6.219, 14.429], [7.998, 8.619, 13.147], [4.487, 0.034, 15.665], [5.17, 2.345, 18.507], [3.321, 8.564, 16.54], [6.939, 3.766, 16.706], [4.278, 0.568, 13.127], [1.842, 7.488, 15.292], [1.559, 2.352, 14.511], [5.781, 1.806, 15.132], [6.313, 8.282, 13.37], [9.121, 4.65, 12.921], [5.472, 2.48, 12.577], [8.475, 2.029, 15.41], [9.659, 7.612, 12.93], [8.828, 5.603, 16.455], [8.584, 4.813, 18.555], [2.72, 4.216, 15.08]]}, "notes_on_the_results": {"known_limit": "Where our DFT code holds a lanthanide's 4f shell in the core, it uses pslibrary's PAW files with an added f projector. That projector was set by agreement with VASP, so a repeat in VASP isn't wholly independent. "}, "run_times": ["melt and quench of 2 cells with the learned potential PET-MAD, 64 runs (167 atoms): 3,200 to 5,192 s each on 4 vCPUs (AMD EPYC, Intel Xeon).", "r²SCAN relaxation in our DFT code, 128 runs (167 atoms): 168 to 844 s each on 16 vCPUs (AMD EPYC, Intel Xeon).", "HSE06 single point in our DFT code, 4 runs (167 atoms): 476 to 1,114 s each on 16 vCPUs (AMD EPYC, Intel Xeon)."]}